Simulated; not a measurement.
{"material": "amorphous Si₇₆Mg₂₄ oxide", "nominal_atomic_percent": {"Mg": 8.7, "O": 63.77, "Si": 27.54}, "how_its_cells_were_made": "The learned potential PET-MAD-S 1.6 cooled 6 melts of about 101 atoms (starting temperature 4000 to 4500 K) at 88 to 99 K/ps, with its pressure corrected to DFT's, to 45% of their starting temperature, and then to 300 K in a few ps. VASP, in r²SCAN+rVV10 without spin, then relaxed each glass's atoms and volume at 0 K. Springs kept the hot anions from pairing. So fast a quench leaves more disorder than a real glass has, and the composition may really crystallise or unmix.", "cell": "Number 2 of 6. One cell's values scatter about the glass's.", "atoms_in_the_cell": {"Mg": 9, "O": 65, "Si": 28}, "structure": {"method": "A learned potential's quench, last relaxed in r²SCAN+rVV10 by our DFT code.", "cubic_cell_side_angstrom": 11.083, "positions_angstrom": {"Mg": [[3.43, 10.86, 7.34], [7.77, 9.72, 9.04], [2.72, 9.4, 4.83], [1.14, 5.24, 8.71], [9.99, 0.28, 9.56], [10.28, 3.12, 10.4], [2.59, 9.65, 11.01], [5.98, 8.16, 0.5], [2.89, 7.67, 1.92]], "O": [[6.5, 7.14, 7.58], [2.1, 6.05, 1.59], [10.99, 1.93, 8.94], [2.53, 6.0, 9.7], [0.3, 8.22, 8.38], [6.96, 10.99, 6.08], [1.42, 3.8, 2.7], [10.76, 1.4, 5.03], [3.33, 5.05, 4.08], [3.99, 7.93, 8.65], [6.08, 1.97, 7.89], [3.15, 7.73, 3.9], [10.75, 10.22, 6.63], [9.84, 1.4, 0.1], [2.16, 9.45, 6.76], [5.4, 6.61, 3.25], [3.7, 10.34, 9.49], [7.02, 6.59, 0.71], [9.64, 1.97, 2.65], [4.67, 1.95, 0.14], [10.61, 8.61, 2.78], [0.83, 10.2, 4.25], [7.17, 2.31, 10.18], [5.29, 9.99, 7.6], [5.31, 6.06, 9.74], [0.26, 4.55, 0.42], [7.13, 6.24, 5.12], [2.08, 2.89, 5.04], [0.97, 10.73, 8.78], [3.92, 7.84, 0.15], [0.04, 11.07, 1.88], [6.8, 10.95, 3.58], [8.83, 4.69, 0.36], [4.23, 10.56, 5.43], [1.74, 3.92, 7.52], [2.17, 1.37, 7.31], [7.54, 5.06, 2.74], [9.69, 5.17, 6.69], [9.19, 10.48, 4.61], [9.82, 3.89, 4.43], [5.85, 4.6, 7.62], [0.84, 8.94, 10.89], [6.71, 1.42, 1.55], [10.28, 6.89, 10.48], [8.55, 10.75, 1.64], [9.53, 9.41, 9.75], [8.06, 7.63, 3.09], [8.52, 3.07, 8.05], [4.61, 6.55, 5.8], [7.94, 5.49, 8.82], [2.33, 1.61, 9.96], [4.14, 3.36, 9.16], [8.22, 0.48, 8.66], [0.87, 5.19, 5.02], [9.94, 6.64, 4.53], [6.18, 9.02, 9.8], [4.1, 2.91, 6.58], [8.2, 1.83, 4.83], [2.71, 3.68, 0.38], [6.0, 9.84, 1.36], [10.1, 6.27, 1.97], [6.28, 3.96, 0.79], [10.39, 4.61, 9.09], [6.14, 8.63, 5.46], [2.12, 9.47, 2.05]], "Si": [[4.81, 9.28, 9.01], [9.13, 4.6, 8.12], [2.47, 2.89, 6.6], [3.46, 2.69, 10.46], [0.81, 9.55, 7.61], [7.52, 1.93, 8.65], [1.92, 4.26, 4.18], [5.05, 3.22, 7.83], [3.84, 6.85, 9.87], [10.14, 5.71, 0.48], [4.08, 6.46, 4.26], [9.74, 0.77, 1.56], [9.63, 2.32, 4.23], [10.68, 10.86, 5.15], [10.33, 5.22, 5.2], [6.21, 2.4, 0.4], [10.78, 8.37, 9.96], [6.38, 5.82, 8.54], [1.33, 1.27, 8.74], [6.11, 7.11, 6.02], [6.94, 10.93, 1.96], [7.8, 0.27, 4.75], [7.38, 5.11, 1.1], [7.03, 6.4, 3.5], [9.67, 7.34, 3.09], [5.64, 10.06, 5.99], [1.7, 4.59, 1.29], [0.64, 9.77, 2.6]]}}, "density": {"method": "The volume that VASP's r²SCAN+rVV10 gave after the learned potential's quench.", "known_error": "It was 4% from the measured density (root mean square) in 45 oxide glasses and dense films.", "g_per_cm3": 2.49}, "thermal_conductivity": {"method": "Calculated by the harmonic theory of Allen and Feldman, in r²SCAN+rVV10 without spin, by our plane-wave PAW DFT code. That relaxed the cell's atoms again at its volume, to 0.003 eV/Å, and found its force constants by perturbation theory, at 500 eV and Γ. They were interpolated to 4×4×4 wavevectors, with the long-ranged forces of the Born charges. A mode's diffusivity sums its couplings to the others by the heat flux, and we gave that sum's delta function a Gaussian's standard deviation of 1.4 meV, which is four spacings of the lower half of the modes. The modes have Bose–Einstein statistics, and the structure is frozen at every temperature. Anharmonicity, the long free paths of sound waves, any electrons' heat and a film's interfaces are left out.", "known_error": "It usually reads low, and it failed its check on films. For about 55 bulk oxide glasses at room temperature, it gave a median 0.8 of the measured value, and 0.65 to 1.1 for eight in ten. About a quarter of those were measured as diffusivities, which we multiplied by our own heat capacities. For 19 oxide and nitride films the median was 0.8 too, but that range was 0.5 to 1.6, and it predicted the changes between one laboratory's films no better than assuming none. In–Zn and In–Ga–Zn oxides read 0.45 to 0.75, and no oxide of Hf or Zr could be checked. Other temperatures are nearly unchecked, and the cold values can be much lower still, as Si₃N₄'s was at 100 K.", "at_300_k_w_per_m_k": 0.945, "along_x_y_and_z_at_300_k_w_per_m_k": [1.03, 0.862, 0.942], "by_temperature_w_per_m_k": {"100 K": 0.449, "150 K": 0.639, "200 K": 0.774, "250 K": 0.872, "300 K": 0.945, "400 K": 1.04, "500 K": 1.1, "600 K": 1.14}}, "dielectric_response": {"method": "Perturbation theory in r²SCAN+rVV10 by our DFT code, on a shifted 2×2×2 mesh, with the ions' part from the harmonic modes at Γ. One soft mode can dominate that part in a cell.", "known_error": "These weren't themselves checked against measurements. In 356 oxide cells both constants were a median 2% above those of a method in VASP, whose static constant erred by about 25% against measured oxides. That one was 1.6 to 1.8 times too high for five of nine films with much La or Zr, and only 0.4 to 0.6 of the four highest measured constants, those of Nb₂O₅, SrTa₂O₆, LaLuO₃ and a bismuth borate.", "electronic_dielectric_constant": 2.35, "static_dielectric_constant": 5.37, "mean_born_charges_e": {"Mg": 2.02, "O": -1.64, "Si": 3.17}}, "run_times": ["r²SCAN+rVV10 relaxation, perturbation theory with a field and Allen–Feldman sums in our DFT code (102 atoms): 376 s on 16 vCPUs (AMD EPYC)."]}